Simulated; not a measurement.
{"formula": "Y5Au2Sb", "space_group": "I4/mcm", "property": "electric field gradients and quadrupole couplings", "method": {"name": "r²SCAN", "program": "dft", "known_error": "These runs use's own PAW data, which differ from the ground state's."}, "notes": ["The gradients are for atoms at rest. Vzz is the tensor's principal value of largest size. A coupling is the size of eQVzz/h, for the isotope's tabulated quadrupole moment Q (Stone, IAEA, INDC(NDS)-0833, 2021). A site's number counts its element's sites in the structure's order.", "Spin–orbit coupling is left out, which can move the gradients at and beside Au and Sb. In our tests it moved some heavy elements' by next to nothing, and Bi's in Bi₂Se₃ by over half."], "caution": "Some of these results are doubtful; see the notes after them.", "structure": {"cell": {"a": 8.073, "c": 13.053}, "sites": [["Y", "4c", 0, 0, 0], ["Y", "16l", 0.1561, 0.6561, 0.1417], ["Au", "8h", 0.3632, 0.8632, 0], ["Sb", "4a", 0, 0, 0.25]], "relaxed_in": "r²SCAN", "starting_structure": "a calculated one, made by putting other elements into a structure from the Materials Project or the Crystallography Open Database and relaxing it with the learned potential PET-OMat"}, "values": {"sites": {"Y1": {"Vzz_1e21_V_per_m2": 8.87, "asymmetry": 0.0}, "Y2": {"Vzz_1e21_V_per_m2": -2.75, "asymmetry": 0.16}, "Au": {"Vzz_1e21_V_per_m2": -17.5, "asymmetry": 0.66, "Vzz_axis": "at right angles to c", "isotope": "197Au", "quadrupole_coupling_size_MHz": 232, "highest_NQR_line_MHz": 124}, "Sb": {"Vzz_1e21_V_per_m2": -5.1, "asymmetry": 0.0, "isotope": "121Sb", "quadrupole_coupling_size_MHz": 66.9, "highest_NQR_line_MHz": 20.1}}}, "ground_state": {"method": "r²SCAN", "program": "dft", "energy_above_hull_meV_per_atom": 7, "magnetic_order": "none"}, "notes_on_the_results": {"notes": ["By Löwdin's projections in the DFT code, Au's d orbitals hold 9.52 electrons, and dxy + dx²−y² − (dxz + dyz)/2 − dz² is +0.02, with z along the axis of Vzz. These counts move charge from anions to cations, so they compare only between sites with like neighbours, and to about 0.03 electron. A positive imbalance makes Vzz more positive, but uneven p orbitals, which aren't counted, often outweigh it.", "The gradient at Au is less sure than the known error says. Those of linear gold(I) were 11 to 38% too small, and those of square-planar gold(III) up to 1.9 mm/s off, most of all where the measured one is near zero.", "At Y1, Y2 and Sb, a coarser mesh of k-points may change the gradient by up to a quarter, or by 0.04 × 10²¹ V/m² where it is small."]}, "run_times": {"this_property": ["r²SCAN single point with electric field gradients (16 atoms, 432 k-points): 51 s on 4 vCPUs (Intel Xeon).", "r²SCAN single point with electric field gradients on a coarser k-mesh as a check (16 atoms, 200 k-points): 48 s on 4 vCPUs (Intel Xeon).", "r²SCAN single point (16 atoms, 200 k-points): 44 s on 4 vCPUs (Intel Xeon).", "Together these used 9.5 vCPU-minutes."]}}